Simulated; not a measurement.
{"formula": "NaBaFe4As4", "space_group": "Cmmm", "property": "electric field gradients and quadrupole couplings", "method": {"name": "r²SCAN", "program": "dft", "known_error": "In our tests on 74 crystals, none a known magnet or with a U, 83 quadrupole couplings lay typically 10% from the measured ones, but small ones can be far off, and in four salts with nearly degenerate d orbitals Fe's Mössbauer splittings were mostly 1.6 to 3 times too large."}, "notes": ["The gradients are for atoms at rest. Vzz is the tensor's principal value of largest size. A coupling is the size of eQVzz/h, for the isotope's tabulated quadrupole moment Q (Stone, IAEA, INDC(NDS)-0833, 2021). A site's number counts its element's sites in the structure's order.", "The gradients are those of the magnetic state, whose order, uneven filling of the orbitals or slight distortion can give a site a gradient or an asymmetry that the structure's symmetry forbids. Where it makes a site's atoms differ, the largest is given. An NQR line leaves out the hyperfine field of that order, which would split it.", "The remaining notes are on the crystal's structure and ground state.", "In square sheets of Fe in tetrahedra, r²SCAN gives moments that are too large, and often a gap. Real crystals with such sheets are mostly metals, with smaller moments or, as in FeSe and LiFeAs, no magnetic order.", "r²SCAN can give a metal moments that are too large, or that the real one lacks, and can choose the wrong order."], "caution": "Some of these results are doubtful; see the notes after them.", "values": {"sites": {"Na": {"Vzz_1e21_V_per_m2": 0.44, "asymmetry": 0.01, "isotope": "23Na", "quadrupole_coupling_size_MHz": 1.1, "highest_NQR_line_MHz": 0.549}, "Ba": {"Vzz_1e21_V_per_m2": -5.1, "asymmetry": 0.17, "isotope": "137Ba", "quadrupole_coupling_size_MHz": 29.1, "highest_NQR_line_MHz": 14.6}, "Fe": {"Vzz_1e21_V_per_m2": 3.14, "asymmetry": 0.92}, "As1": {"Vzz_1e21_V_per_m2": -4.36, "asymmetry": 0.42, "Vzz_axis": "along b", "isotope": "75As", "quadrupole_coupling_size_MHz": 32.8, "highest_NQR_line_MHz": 16.9}, "As2": {"Vzz_1e21_V_per_m2": -0.64, "asymmetry": 0.97, "isotope": "75As", "quadrupole_coupling_size_MHz": 4.79, "highest_NQR_line_MHz": 2.74}}}, "structure": {"cell": {"a": 5.694, "b": 13.47, "c": 5.379}, "sites": [["Na", "2a", 0, 0, 0], ["Ba", "2c", 0.5, 0, 0.5], ["Fe", "8m", 0.25, 0.25, 0.2636], ["As", "4i", 0, 0.3526, 0], ["As", "4j", 0, 0.138, 0.5]], "relaxed_in": "r²SCAN", "starting_structure": "a calculated one from the Materials Project"}, "ground_state": {"method": "r²SCAN", "program": "dft", "energy_above_hull_meV_per_atom": 0, "magnetic_order": "antiferromagnetic"}, "notes_on_the_results": {"notes": ["By Löwdin's projections, As1's p orbital along the axis of Vzz holds 1.42 electrons, and the two across it 1.36 each on average; As2's p orbital along the axis of Vzz holds 1.41 electrons, and the two across it 1.35 each on average. These counts move charge from anions to cations, so they compare only between sites with like neighbours, and to about 0.03 electron. In our tests an imbalance of under 0.2 electron followed the gradient poorly.", "At Na, Ba and Fe, a coarser mesh of k-points may change the gradient by up to a quarter, or by 0.04 × 10²¹ V/m² where it is small.", "Where the asymmetry is near 1, Vzz's sign and axis say little."]}, "run_times": {"this_property": ["r²SCAN single point with electric field gradients, 2 runs (20 atoms, spin-polarised): 23 s (240 k-points) and 32 s (480 k-points) on 16 vCPUs (AMD EPYC).", "r²SCAN single point (20 atoms, 320 k-points, spin-polarised): 85 s on 16 vCPUs (Intel Xeon).", "Together these used 37 vCPU-minutes."]}}